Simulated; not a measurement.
{"formula": "K3Y3SnS8", "space_group": "R-3m", "property": "relaxed structure and formation energy", "method": {"name": "r²SCAN+rVV10", "program": "dft"}, "notes": ["A learned potential took the relaxation's first steps, and DFT finished it. No distortion of lower symmetry was looked for, except any that an order of spins or orbitals brings, so the crystal may be unstable against one.", "The values with spin–orbit coupling rest on a further run, with no atom moved. All the others leave it out.", "The hull is built from a list of measured and predicted phases of these elements, in the same method. Most of those were relaxed by a learned potential and then loosely by DFT, which in a few left the potential's cell as it was.", "In our tests the cohesive energies of 22 transition metals missed by 0.4 eV per atom on average, and a compound carries its elements' errors in proportion.", "A label such as S1 counts that element's sites, in the structure's order.", "Our list of phases has no other structure of this formula, so none was compared."], "caution": "Some of these results are doubtful; see the notes after them.", "values": {"formation_energy_eV_per_atom": -1.843, "energy_above_hull_meV_per_atom": 25, "cohesive_energy_eV_per_atom": 4.77, "band_gap_eV": 1.08, "gap_is_direct": true, "least_direct_gap_eV": 1.08, "density_g_per_cm3": 3.15, "volume_Å3_per_atom": 26.67, "magnetic_order": "none", "formation_energy_with_spin_orbit_eV_per_atom": -1.842, "band_gap_with_spin_orbit_eV": 1.05, "least_direct_gap_with_spin_orbit_eV": 1.05, "dimensions_of_bonding": 3, "is_polar": false, "nearest_neighbours_Å": {"Sn–S": 2.61, "Y–S": 2.73, "K–S": 3.16}, "neighbours": {"K": "6 S (4 at 3.16 and 2 at 3.17 Å) [KS₆ octahedron, angles 73 to 107°]", "Y": "6 S (2 at 2.73 and 4 at 2.76 Å) [YS₆ octahedron, angles 82 to 98°]", "Sn": "6 S at 2.61 Å [SnS₆ octahedron]", "S1": "3 Y at 2.73 Å and 3 K at 3.17 Å", "S2": "1 Sn at 2.61 Å, 2 Y at 2.76 Å and 2 K at 3.16 Å"}, "shortest_distances_of_other_pairs_Å": {"K–K": 3.95, "Y–Y": 3.95, "Y–Sn": 3.95}, "lowest_mixture_of_other_formulas": [{"formula": "KYS2", "space_group": "R-3m", "share_of_atoms": 0.8, "formation_energy_eV_per_atom": -2.206, "structure_is_from": "the Materials Project"}, {"formula": "SnS2", "space_group": "P-3m1", "share_of_atoms": 0.2, "formation_energy_eV_per_atom": -0.521, "structure_is_from": "the Materials Project"}], "energy_above_that_mixture_meV_per_atom": 25}, "structure": {"cell": {"a": 7.899, "c": 22.209}, "sites": [["K", "9d", 0.5, 0, 0.5], ["Y", "9e", 0.5, 0, 0], ["Sn", "3a", 0, 0, 0], ["S", "6c", 0, 0, 0.2659], ["S", "18h", 0.1582, 0.8418, 0.0656]], "relaxed_in": "r²SCAN+rVV10", "before_relaxation": {"source": "a calculated one from the Alexandria database", "space_group": "R-3m", "cell": {"a": 7.966, "c": 22.58}, "sites": [["K", "9d", 0.5, 0, 0.5], ["Y", "9e", 0.5, 0, 0], ["Sn", "3a", 0, 0, 0], ["S", "6c", 0, 0, 0.2668], ["S", "18h", 0.1586, 0.8414, 0.0649]]}}, "notes_on_the_results": {"notes": ["Through its 6 S, Y shares edges with 4 Y and 2 Sn. Through its 6 S, Sn shares edges with 6 Y. That count leaves out K.", "The formation energy is relative to bcc K, hcp Y (ferromagnetic in r²SCAN+rVV10, unlike the real metal; the moments lower that metal by about 40 meV per Y atom), grey Sn and orthorhombic S₈.", "No moments survive from a start with parallel spins.", "The band gap is direct, at Γ.", "At its size, the gap in r²SCAN+rVV10 is typically 20 to 40% too narrow, by our tests, and can be under half the real one."], "on_the_method": {"known_error": "On compounds with a large volume per atom in our tests, it missed measured formation enthalpies by 0.06 eV per atom and volumes by 1.7% on average. Its competing phases and elements may have used any of our builds. Put on one zero, their energies agreed within 0.13 meV per atom in nine of ten, but about one magnetic run in fifty ended in another state."}}, "run_times": {"relaxation_and_ground_state": ["The learned potential PET-MAD, first guess at the structure, which DFT may not use (15 atoms): 11 s on 4 vCPUs (AMD EPYC).", "r²SCAN+rVV10 single point, 3 runs (15 atoms): from 10 s (16 k-points) to 23 s (100 k-points) on 4 vCPUs (Intel Xeon), summing to 44 s.", "r²SCAN+rVV10 relaxation (15 atoms, 25 k-points, 5 steps): 20 s on 4 vCPUs (Intel Xeon).", "r²SCAN+rVV10 single point with band energies (15 atoms, 25 k-points, bands at 38 k-points): 23 s on 16 vCPUs (Intel Xeon).", "r²SCAN+rVV10 single point with band energies (15 atoms, 25 k-points, bands at 3 k-points): 12 s on 4 vCPUs (Intel Xeon).", "r²SCAN+rVV10+SOC single point with band energies (15 atoms, 16 k-points, bands at 7 k-points): 7 s on 16 vCPUs (Intel Xeon).", "Together these used 14 vCPU-minutes."]}}